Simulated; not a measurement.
{"formula": "CaCO3", "space_group": "R-3c", "property": "relaxed structure and ground state", "method": {"name": "BLYP", "program": "dft", "in_general": "The crystal is relaxed with density functional theory in a plane-wave PAW code, using BLYP, a GGA functional, with spin. DFT starts from a learned potential's guess (PET-MAD or PET-OMat) where that lies near the starting structure, and from the starting structure too where the guess goes far. A few collinear magnetic orders are tried wherever a moment survives, and the relaxation keeps the starting symmetry unless such an order lowers it. All this is at 0 K, for perfectly ordered crystals, without zero-point energy, spin–orbit coupling, a Hubbard U or long-range dispersion forces."}, "values": {"volume_Å3_per_atom": 12.96, "density_g_per_cm3": 2.57, "formation_energy_eV_per_atom": -2.334, "band_gap_eV": 5.05, "least_direct_gap_eV": 5.14, "magnetic_order": "none"}, "structure": {"cell": {"a": 5.076, "c": 17.415}, "sites": [["Ca", "6b", 0, 0, 0], ["C", "6a", 0, 0, 0.25], ["O", "18e", 0.256, 0, 0.25]], "relaxed_in": "BLYP", "starting_structure": "a measured one from the Crystallography Open Database", "before_relaxation": {"space_group": "R-3c", "cell": {"a": 4.988, "c": 17.061}, "sites": [["Ca", "6b", 0, 0, 0], ["C", "6a", 0, 0, 0.25], ["O", "18e", 0.2567, 0, 0.25]]}}, "measured": ["Measured at 297 K: a = 4.988 Å and c = 17.061 Å (Markgraf and Reeder, American Mineralogist 70, 590, 1985; COD 9000965). The relaxed volume is 5.7% larger. In the measured cell, the relaxed fractional coordinates put every atom within 0.01 Å of its measured place."], "notes_on_the_results": {"notes": ["Relaxed CaCO₃: space group R-3c, 10 atoms in the primitive cell, 12.96 Å³ per atom, 2.57 g/cm³", "Neighbours: Ca has 6 O at 2.41 Å [CaO₆ octahedron]. C has 3 O at 1.30 Å. O has 1 C at 1.30 Å and 2 Ca at 2.41 Å.", "Formation energy: −2.334 eV per atom, from fcc Ca (space group Fm-3m), graphite (space group P6_3/mmc) and O₂ molecules.", "Magnetism: no moments survive from a start with parallel spins.", "Band gap (BLYP): 5.05 eV, indirect, from the zone-boundary point k = (0, 0.5, 1) to a point near k = (0, 0, 1.14). The least direct gap is 5.14 eV, at the zone-boundary point k = (0, 0.5, 1). Here k is in the reciprocal axes of the conventional cell."]}, "run_times": {"this_calculation": ["BLYP single point, 2 runs (10 atoms): 3 s (320 k-points) and 4 s (108 k-points, spin-polarised) on 4 vCPUs (AMD EPYC).", "BLYP relaxation (10 atoms, 108 k-points, 7 steps): 7 s on 4 vCPUs (AMD EPYC).", "BLYP single point with band energies, 2 runs (10 atoms, 108 k-points): 2 s (bands at 12 k-points) and 3 s (bands at 66 k-points) on 4 vCPUs (AMD EPYC).", "Together these used 76 vCPU-seconds."]}}